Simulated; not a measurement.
{"material": "amorphous Hf₃₉Zr₃₃Al₂₈ oxide", "family": "amorphous high-κ oxides", "design": {"base": "Hf", "second": "Al", "second_percent": 28, "third": "Zr", "third_percent": 33, "fourth": null, "fourth_percent": 0, "nitrogen": 0}, "nominal_atomic_percent": {"Al": 9.79, "Hf": 13.64, "O": 65.03, "Zr": 11.54}, "method": "One cell of this glass, which learned potentials quenched from the melt and DFT then relaxed. One cell's values scatter about the glass's. Springs kept the hot anions from pairing. So fast a quench leaves more disorder than a real glass has, and the composition may really crystallise or unmix. VASP then calculated the cells in r²SCAN+rVV10 at one k-point, without spin. A cell counts as relaxed if no force is over 0.15 eV/Å. A learned potential proposes how the ions follow a strain or a field, and directions in which it slides are pinned. That can leave one cell's modulus a fifth too high. The moduli are Voigt's averages, an upper bound. Neighbours are counted within 1.32 times the cation's usual distance to its three nearest anions, and their means are over the cations. The mean bond length averages each kind of bond's median. The formation energy is from the elements' crystals and molecules, whose runs had their own cutoff and k-meshes, with no correction. The electrons' responses are plain r²SCAN's. The spectrum is of independent electrons on a finer mesh, with the empty bands raised by HSE06's shift. Tauc's line is fitted where α is 30,000 to 200,000 per cm, and no gap is given where it ends well below the cells' lowest transitions. The index is at 633 nm, from ε∞ in a finite field, with that spectrum's dispersion.", "check_against_measurements": {"summary": "Against measurements on dense films and bulk glasses of oxides and oxynitrides, this method's mean error, and its root-mean-square error in a change, were: density 1% low and 5% (45 cases); Young's modulus 18% low and 21% (29 cases); index 1% high and 3% (34 cases); dielectric constant κ 3% low and 37% (76 cases); Tauc gap 13% low and 23% (31 cases, and 1 with no value). Over amorphous materials of all sorts, they were 1% high and 2% for 50 bond lengths, and 1% high and 13% for 53 coordination numbers. No formation energy or thermal conductivity was compared.", "properties": {"density": {"bar": "met", "least_change_taken_as_resolved": "12%"}, "Young's modulus": {"bar": "missed, with an error in a change of 21% (23% among films), against a bar of 11% and 64% for predicting no change", "least_change_taken_as_resolved": "26%"}, "refractive index": {"bar": "missed, with an error in a change of 4.1% among films, against a bar of 3.5% and 19% for predicting no change", "least_change_taken_as_resolved": "7%"}, "dielectric constant κ": {"bar": "missed, with an error in a change of 37% (45% among films), against a bar of 15% and 90% for predicting no change", "least_change_taken_as_resolved": "57%"}, "Tauc gap": {"bar": "missed, with an error in a change of 23%, against a bar of 9% and 39% for predicting no change", "least_change_taken_as_resolved": "26%"}, "mean bond length": {"bar": "missed, with an error in a change of 2.7% among films, against a bar of 2% and 22% for predicting no change", "least_change_taken_as_resolved": "4%"}, "mean coordination number": {"bar": "missed, with an error in a change of 13% (15% among films), against a bar of 10% and 69% for predicting no change", "least_change_taken_as_resolved": "17%"}}}, "known_limit": "In the comparison with measurements, five of nine films with much La or Zr had a calculated κ of 1.6 to 1.8 times the measured one, though two of LaLuO₃ had a third too little. So a rise in κ that comes from adding either may not be real.", "atoms_in_the_cell": {"Al": 10, "Hf": 14, "O": 67, "Zr": 12}, "density_g_per_cm3": 6.549, "youngs_modulus_gpa": 126.467, "mean_coordination": 5.75, "mean_bond_length_angstrom": 2.04, "formation_energy_ev_per_atom": -3.564, "bulk_modulus_gpa": 111.154, "shear_modulus_gpa": 48.256, "failures": [], "structure_from_the_learned_potential": {"cubic_cell_side_angstrom": 10.75, "positions_angstrom": {"Al": [[6.565, 9.787, 0.37], [1.612, 4.736, 3.134], [0.65, 0.425, 5.944], [0.354, 3.247, 5.027], [8.958, 3.665, 7.112], [8.679, 8.429, 1.031], [10.625, 5.71, 8.534], [6.739, 5.76, 4.428], [9.611, 3.212, 2.498], [2.368, 5.351, 0.019]], "Hf": [[9.939, 2.214, 10.361], [9.639, 9.423, 8.814], [7.271, 1.716, 8.616], [9.378, 7.695, 5.278], [1.864, 5.786, 6.34], [2.156, 2.974, 7.959], [4.36, 7.094, 3.275], [10.605, 6.456, 0.658], [3.646, 10.192, 2.405], [7.581, 2.605, 4.476], [2.406, 2.47, 0.521], [7.113, 9.847, 6.582], [4.396, 0.093, 9.333], [0.893, 10.136, 0.404]], "O": [[3.011, 7.425, 6.331], [3.571, 9.325, 8.075], [2.622, 6.279, 3.353], [2.949, 10.104, 0.082], [3.367, 4.465, 6.971], [4.041, 0.391, 4.166], [4.192, 1.78, 10.494], [0.373, 6.146, 2.551], [7.808, 2.267, 10.599], [5.733, 0.469, 7.611], [6.107, 2.356, 2.919], [0.719, 1.38, 0.962], [5.698, 3.221, 8.695], [7.893, 9.012, 4.908], [7.445, 0.682, 5.044], [0.71, 7.628, 5.322], [8.284, 6.146, 5.057], [10.413, 8.546, 0.869], [1.591, 9.721, 2.279], [3.076, 4.046, 9.69], [6.045, 5.679, 7.622], [8.989, 5.284, 7.804], [1.832, 7.105, 0.378], [9.409, 3.212, 5.47], [3.196, 1.228, 7.968], [8.913, 8.224, 7.224], [8.622, 6.702, 1.335], [6.171, 4.138, 4.861], [5.778, 3.968, 0.708], [0.409, 3.234, 3.259], [5.276, 9.073, 10.106], [2.06, 4.241, 1.384], [6.914, 5.891, 10.197], [0.702, 4.401, 7.491], [6.549, 8.291, 7.846], [7.33, 2.903, 6.771], [9.235, 2.588, 8.483], [5.239, 9.319, 5.928], [4.458, 8.326, 1.684], [1.177, 2.128, 6.158], [10.363, 0.313, 4.593], [3.299, 1.59, 2.115], [1.092, 2.384, 9.523], [4.112, 6.75, 8.88], [0.019, 10.114, 7.204], [0.892, 4.922, 4.902], [8.758, 1.705, 2.933], [7.803, 9.7, 1.802], [6.359, 0.494, 10.04], [8.27, 0.035, 7.986], [9.92, 8.6, 3.492], [6.219, 6.076, 2.743], [9.673, 7.037, 9.477], [0.653, 5.189, 10.046], [4.059, 5.969, 0.477], [3.249, 8.664, 3.814], [7.934, 8.772, 10.179], [5.469, 10.74, 1.545], [9.628, 3.861, 0.865], [3.019, 3.841, 3.882], [4.591, 2.2, 5.823], [9.861, 0.167, 10.211], [8.21, 4.182, 3.069], [5.356, 6.71, 5.075], [0.922, 9.183, 9.302], [2.15, 10.245, 5.915], [0.928, 6.898, 7.755]], "Zr": [[5.096, 5.004, 9.687], [5.966, 1.908, 0.87], [5.393, 3.832, 6.751], [1.221, 7.964, 3.371], [3.697, 7.921, 10.542], [8.773, 10.453, 3.65], [7.366, 5.085, 1.416], [4.251, 2.415, 3.778], [4.047, 0.188, 6.209], [1.707, 8.808, 7.376], [4.878, 7.488, 7.019], [7.76, 6.841, 8.619]]}}, "structure_relaxed_by_dft": {"cubic_cell_side_angstrom": 10.776, "positions_angstrom": {"Al": [[6.584, 9.807, 0.35], [1.603, 4.763, 3.147], [0.644, 0.437, 5.932], [0.35, 3.245, 5.013], [8.991, 3.64, 7.114], [8.716, 8.444, 0.981], [10.659, 5.69, 8.568], [6.752, 5.803, 4.473], [9.607, 3.243, 2.483], [2.389, 5.348, 0.017]], "Hf": [[9.973, 2.217, 10.383], [9.638, 9.515, 8.782], [7.279, 1.733, 8.64], [9.428, 7.718, 5.339], [1.868, 5.791, 6.354], [2.16, 2.988, 7.973], [4.361, 7.164, 3.402], [10.635, 6.426, 0.652], [3.644, 10.226, 2.41], [7.589, 2.624, 4.465], [2.408, 2.482, 0.52], [7.052, 9.959, 6.547], [4.389, 0.093, 9.36], [0.893, 10.135, 0.374]], "O": [[3.034, 7.423, 6.367], [3.579, 9.367, 8.05], [2.647, 6.297, 3.425], [2.954, 10.103, 0.057], [3.378, 4.465, 6.999], [4.014, 0.399, 4.173], [4.202, 1.776, 10.529], [0.403, 6.174, 2.571], [7.845, 2.232, 10.622], [5.721, 0.497, 7.627], [6.09, 2.371, 2.929], [0.737, 1.367, 0.946], [5.724, 3.217, 8.711], [7.986, 9.068, 4.991], [7.429, 0.691, 5.008], [0.738, 7.638, 5.366], [8.306, 6.19, 5.078], [10.447, 8.545, 0.851], [1.613, 9.714, 2.239], [3.105, 4.038, 9.719], [6.039, 5.688, 7.677], [9.015, 5.254, 7.817], [1.842, 7.105, 0.367], [9.427, 3.207, 5.462], [3.186, 1.231, 7.998], [9.088, 8.119, 7.32], [8.654, 6.733, 1.363], [6.212, 4.172, 4.892], [5.834, 3.971, 0.689], [0.38, 3.268, 3.244], [5.284, 9.09, 10.117], [2.079, 4.253, 1.399], [6.91, 5.953, 10.238], [0.703, 4.395, 7.506], [6.657, 8.311, 7.762], [7.35, 2.891, 6.78], [9.255, 2.575, 8.502], [5.216, 9.372, 5.919], [4.479, 8.336, 1.743], [1.182, 2.135, 6.161], [10.385, 0.385, 4.574], [3.299, 1.582, 2.108], [1.101, 2.401, 9.548], [4.134, 6.792, 8.934], [10.769, 10.157, 7.175], [0.877, 4.926, 4.92], [8.76, 1.722, 2.911], [7.835, 9.706, 1.778], [6.361, 0.495, 10.053], [8.259, 0.043, 7.962], [9.982, 8.649, 3.545], [6.207, 6.139, 2.797], [9.672, 6.905, 9.575], [0.701, 5.172, 10.067], [4.076, 5.95, 0.481], [3.227, 8.724, 3.851], [7.972, 8.8, 10.159], [5.476, 10.757, 1.536], [9.663, 3.888, 0.848], [2.978, 3.829, 3.904], [4.595, 2.214, 5.83], [9.888, 0.168, 10.237], [8.198, 4.2, 3.053], [5.389, 6.743, 5.162], [0.888, 9.215, 9.282], [2.13, 10.266, 5.92], [0.955, 6.882, 7.799]], "Zr": [[5.124, 5.01, 9.711], [5.99, 1.913, 0.875], [5.411, 3.845, 6.769], [1.219, 7.989, 3.385], [3.734, 7.913, 10.641], [8.805, 10.485, 3.651], [7.344, 5.172, 1.445], [4.227, 2.417, 3.786], [4.01, 0.208, 6.228], [1.691, 8.811, 7.379], [4.888, 7.544, 7.1], [7.813, 6.827, 8.619]]}}, "run_times": ["melt and quench on the learned potential PET-MAD-S 1.6 (with VASP's single points, to correct its pressure), 6 runs (100 to 103 atoms): 5,882 to 8,952 s each on 4 vCPUs (AMD EPYC).", "r²SCAN+rVV10 relaxation in VASP, 6 runs (100 to 103 atoms): 322 to 648 s each on 16 vCPUs (AMD EPYC, Intel Xeon).", "r²SCAN response to a field in VASP, 4 runs (100 to 103 atoms): 1,632 to 1,844 s each on 16 vCPUs (AMD EPYC).", "r²SCAN+rVV10 force constants in VASP, 4 runs (100 to 103 atoms): 478 to 656 s each on 16 vCPUs (AMD EPYC).", "r²SCAN+rVV10 elastic constants in VASP, 6 runs (100 to 103 atoms): 503 to 2,338 s each on 16 vCPUs (AMD EPYC).", "HSE06 levels in VASP, 4 runs (100 to 103 atoms): 171 to 383 s each on 16 vCPUs (AMD EPYC, Intel Xeon).", "r²SCAN optical spectrum in VASP, 4 runs (100 to 103 atoms): 631 to 853 s each on 16 vCPUs (AMD EPYC, Intel Xeon)."]}